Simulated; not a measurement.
{"formula": "C16H8O10Sc2", "space_group": "I4_122", "property": "refractive index and optical absorption", "method": {"name": "r²SCAN+rVV10 by independent particles, moved to HSE06's gap, without excitons, local fields, phonons or spin–orbit coupling", "program": "dft", "known_error": "In our tests on 54 crystals with direct gaps over 1.2 eV, it missed the refractive index measured below the gap by 3% on average, while Abbe numbers were about a quarter too high, and absorption near the edge was often only half the measured."}, "notes": ["Local fields, which are strong in a molecule or a molecular ion, would lower the index most along its bonds, and can halve the birefringence, though they hardly changed a carbonate's.", "The remaining notes are on the crystal's structure and ground state.", "The gap in r²SCAN+rVV10 is typically 20 to 30% too narrow, by our tests."], "values": {"refractive_index_at_long_wavelengths": 1.48, "electronic_permittivity": 2.2, "refractive_index_at_589_nm": 1.52, "refractive_index_at_589_nm_by_polarisation": {"across c": 1.46, "along c": 1.63}, "birefringence_at_long_wavelengths": 0.144, "birefringence_at_589_nm": 0.164, "abbe_number": 17, "onset_of_direct_absorption_at_1_per_μm_eV": 4.11, "onset_above_band_gap_eV": 0.05, "onset_of_direct_absorption_at_10_per_μm_eV": 4.37, "direct_absorption_at_589_nm_per_μm": 0, "efficiency_of_an_ideal_solar_cell_0.5_μm_thick_by_direct_absorption_percent": 0.0}, "structure": {"cell": {"a": 15.372, "c": 12.447}, "sites": [["Sc", "8e", 0.1836, 0.8164, 0], ["H", "8c", 0, 0, 0.1279], ["H", "8f", 0.693, 0.25, 0.125], ["H", "16g", 0.0636, 0.6245, 0.8254], ["C", "8c", 0, 0, 0.2148], ["C", "8c", 0, 0, 0.4407], ["C", "16g", 0.0365, 0.5689, 0.8669], ["C", "16g", 0.038, 0.5682, 0.9788], ["C", "16g", 0.082, 0.6403, 0.0377], ["O", "8f", 0.7555, 0.25, 0.125], ["O", "16g", 0.0995, 0.7087, 0.9862], ["O", "16g", 0.1006, 0.6277, 0.1352]], "relaxed_in": "r²SCAN+rVV10", "starting_structure": "a measured one from the Crystallography Open Database"}, "ground_state": {"method": "r²SCAN+rVV10", "program": "dft", "energy_above_hull_meV_per_atom": 170, "magnetic_order": "none"}, "notes_on_the_results": {"notes": ["Every transition is moved up by 0.74 eV, which makes the least direct gap 4.06 eV, as in HSE06. That is also its band gap, to within 0.02 eV.", "The transition across r²SCAN+rVV10's least direct gap, at Γ, is weak: its Kane energy 2|p|²/m is 0.04 eV, as a mean over polarisations (0.07 across c and 0.00 along c). That is summed over the 2 transitions within about 0.03 eV of the lowest. The first transition at that point whose mean Kane energy is 1 eV or more lies 0.53 eV higher.", "The polarisations' onsets lie close together: their spread, from where one reaches 1 per μm to where all do, is 0.03 eV.", "Up to 11 eV, the mean ε₂, smoothed by 0.1 eV, has peaks of 2.1 at 4.6 eV, 2.3 at 5.3 eV and 0.93 at 9.0 eV.", "The onsets share the error of HSE06's gap. In our tests on crystals other than halides to which it gave 4 to 6 eV, HSE06 missed 14 measured band gaps by 0.4 eV on average, nearly always too narrow, and 28 edges of absorption by as much, either way."]}, "run_times": {"this_property": ["HSE06 single point with band energies (72 atoms, 2×2×2 k-mesh, bands at 1 k-point): 27 s on 32 vCPUs (AMD EPYC).", "r²SCAN+rVV10 single point with independent-particle optics (72 atoms, 3×3×3 k-mesh, 453 bands, k·p interpolation between the k-points): 1.7 min on 16 vCPUs (AMD EPYC).", "r²SCAN+rVV10 single point with independent-particle optics (72 atoms, 3×3×3 k-mesh, 1 k-point for the optics, 149 empty bands): 70 s on 16 vCPUs (AMD EPYC).", "Together these used 61 vCPU-minutes."]}}